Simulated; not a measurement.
{"formula": "MnCoSn4", "space_group": "I4/m", "property": "Mössbauer parameters", "of": {"nucleus": "119Sn"}, "method": {"name": "r²SCAN", "program": "dft", "known_error": "In our tests its isomer shifts missed 27 measured ones by 0.12 mm/s on average, and its splittings were typically a quarter off, and too large for tin(II)."}, "notes": ["The parameters are for atoms at rest. Velocities are for the γ ray of 23.87 keV. The splitting has the sign of eQVzz, for the excited level's tabulated quadrupole moment Q of −132 mb (Stone, IAEA, INDC(NDS)-0833, 2021).", "The hyperfine field rests on the calculated magnetic order, leaves out its orbital and dipolar parts, and isn't given as a value. At Sb in Pd₂MnSb it was 15% too large (Phys. Rev. C 13, OSTI 7362589).", "The isomer shift is against CaSnO₃ or SnO₂, from the density at the nucleus by a straight line that is fitted to the measured shifts of 27 sites. How well it ranks similar crystals hasn't been tested.", "Spin–orbit coupling is left out, which can move the gradients at and beside Sn. In our tests it moved some heavy elements' by next to nothing, and Bi's in Bi₂Se₃ by over half.", "The gradients are those of the magnetic state, whose order, uneven filling of the orbitals or slight distortion can give a site a gradient or an asymmetry that the structure's symmetry forbids.", "The remaining notes are on the crystal's structure and ground state.", "r²SCAN puts the magnetic metals Cr, Fe and Co too low in energy beside many of their compounds, so one that has been made can seem unstable, most of all where that element is among its competing phases. r²SCAN puts grey tin, the reference for Sn, about 0.1 eV per atom too far below white tin, the metal (against the real difference in Mehl et al., arXiv:2010.07168). So a metal's formation energy can be about 0.1 eV too high for each Sn atom, as our fit to measured intermetallics also finds, with a wide scatter. That changes its energy above the hull only where elemental Sn is a competing phase.", "r²SCAN can give a metal moments that are too large, or that the real one lacks, and can choose the wrong order."], "caution": "The crystal's structure or ground state is in some doubt; see the notes after the results.", "values": {"sites": {"Sn": {"isomer_shift_mm_per_s": 2.16, "quadrupole_splitting_mm_per_s": 0.77, "Vzz_1e21_V_per_m2": -9.26, "asymmetry": 0.15, "Vzz_axis": "at 18° to its shortest bond (to Co)", "contact_hyperfine_field_T": null}}}, "structure": {"cell": {"a": 6.48, "c": 11.56}, "sites": [["Mn", "2a", 0, 0, 0], ["Mn", "2b", 0, 0, 0.5], ["Co", "4e", 0, 0, 0.2337], ["Sn", "16i", 0.1581, 0.333, 0.3644]], "relaxed_in": "r²SCAN", "starting_structure": "a calculated one from the Alexandria database"}, "ground_state": {"method": "r²SCAN", "program": "dft", "energy_above_hull_meV_per_atom": 136, "magnetic_order": "ferrimagnetic"}, "notes_on_the_results": {"notes": ["At Sn the calculation gives a contact hyperfine field of +33.5 T, counted as positive along the crystal's net spin moment.", "By Löwdin's projections, Sn's valence shell holds 1.53 s and 2.71 p electrons, of which the p orbital along the axis of Vzz holds 1.01 electrons, and the two across it 0.85 each on average. These counts move charge from anions to cations, so they compare only between sites with like neighbours, and to about 0.03 electron. In our tests an imbalance of under 0.2 electron followed the gradient poorly. In a few test crystals an s electron was worth about +3.6 mm/s of shift, and a p electron −0.4.", "The remaining notes are on the crystal's structure and ground state.", "The crystal's relaxation began in space group I4/mcm with 12 atoms in the primitive cell, and didn't keep that symmetry.", "Another structure of this formula, one from the Materials Project in space group I422, lies 10 meV per atom below the crystal.", "Against the structure on which the magnetic orders were first compared, the lowest one's relaxation strains the crystal by up to 2.1% and shifts atoms by up to 0.18 Å."]}, "run_times": {"this_property": ["r²SCAN single point with electric field gradients, 2 runs (12 atoms, spin-polarised): 55 s (432 k-points) and 84 s (800 k-points) on 16 vCPUs (AMD EPYC).", "r²SCAN single point (12 atoms, 432 k-points, spin-polarised): 59 s on 16 vCPUs (AMD EPYC).", "Together these used 53 vCPU-minutes."]}}